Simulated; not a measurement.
{"formula": "Ca2Ni7", "space_group": "R-3m", "property": "electric field gradients and quadrupole couplings", "method": {"name": "r²SCAN", "program": "our DFT code", "known_error": "In our tests on 74 crystals, none a known magnet or with a U, 83 quadrupole couplings lay typically 10% from the measured ones, but small ones can be far off, and in four salts with nearly degenerate d orbitals Fe's Mössbauer splittings were mostly 1.6 to 3 times too large."}, "notes": ["The gradients are for atoms at rest. Vzz is the tensor's principal value of largest size. A coupling is the size of eQVzz/h, for the isotope's tabulated quadrupole moment Q (Stone, IAEA, INDC(NDS)-0833, 2021). A site's number counts its element's sites in the structure's order.", "The gradient at Ni1, Ni2, Ni4 and Ni5 is less sure than the known error says. In our repeats of gradients over 0.3 × 10²¹ V/m² that passed our other checks, our DFT code's and VASP's sizes differed by over a quarter at 17 of 48 sites of Ni and 12 of 44 of Ir, against 4% of all others.", "The gradients are those of the magnetic state, whose order, uneven filling of the orbitals or slight distortion can give a site a gradient or an asymmetry that the structure's symmetry forbids. Where it makes a site's atoms differ, the largest is given. An NQR line leaves out the hyperfine field of that order, which would split it.", "The remaining notes are on the crystal's structure and ground state.", "r²SCAN can give a metal moments that are too large, or that the real one lacks, and can choose the wrong order."], "caution": "Some of these results are doubtful; see the notes after them.", "values": {"sites": {"Ca1": {"Vzz_1e21_V_per_m2": 0.15, "asymmetry": 0.0, "Vzz_axis": "along c", "isotope": "43Ca", "quadrupole_coupling_size_MHz": 0.15, "highest_NQR_line_MHz": 0.032}, "Ca2": {"Vzz_1e21_V_per_m2": 2.71, "asymmetry": 0.0, "Vzz_axis": "along c", "isotope": "43Ca", "quadrupole_coupling_size_MHz": 2.68, "highest_NQR_line_MHz": 0.573}, "Ni1": {"Vzz_1e21_V_per_m2": -1.92, "asymmetry": 0.0, "isotope": "61Ni", "quadrupole_coupling_size_MHz": 7.51, "highest_NQR_line_MHz": 3.76}, "Ni2": {"Vzz_1e21_V_per_m2": 1.77, "asymmetry": 0.0, "isotope": "61Ni", "quadrupole_coupling_size_MHz": 6.92, "highest_NQR_line_MHz": 3.46}, "Ni3": {"Vzz_1e21_V_per_m2": null}, "Ni4": {"Vzz_1e21_V_per_m2": 1.6, "asymmetry": 0.43, "isotope": "61Ni", "quadrupole_coupling_size_MHz": 6.27, "highest_NQR_line_MHz": 3.23}, "Ni5": {"Vzz_1e21_V_per_m2": -1.19, "asymmetry": 0.2, "isotope": "61Ni", "quadrupole_coupling_size_MHz": 4.67, "highest_NQR_line_MHz": 2.35}}}, "structure": {"cell": {"a": 4.935, "c": 35.652}, "sites": [["Ca", "6c", 0, 0, 0.352], ["Ca", "6c", 0, 0, 0.4488], ["Ni", "3a", 0, 0, 0], ["Ni", "6c", 0, 0, 0.1122], ["Ni", "6c", 0, 0, 0.2217], ["Ni", "9d", 0.5, 0, 0.5], ["Ni", "18h", 0.1659, 0.8341, 0.9419]], "relaxed_in": "r²SCAN", "starting_structure": "a calculated one from the Materials Project"}, "ground_state": {"method": "r²SCAN", "program": "our DFT code", "energy_above_hull_meV_per_atom": 0, "magnetic_order": "ferromagnetic"}, "notes_on_the_results": {"notes": ["In 10²¹ V/m², Vzz comes out as +0.17 (asymmetry 0.00) at Ni3. That isn't given as a value, since it changes much with the k-points.", "At Ca1, a coarser mesh of k-points changes the gradient by 11%.", "At Ni1, Ni2, Ni4 and Ni5, a coarser mesh of k-points may change the gradient by up to a quarter, or by 0.04 × 10²¹ V/m² where it is small."]}, "run_times": {"this_property": ["Our DFT code, r²SCAN single point with electric field gradients, 2 runs (18 atoms, spin-polarised): 33 s (432 k-points) and 1.7 min (784 k-points) on 16 vCPUs (AMD EPYC)."]}}